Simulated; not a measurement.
{"formula": "Sn(PO4)F", "space_group": "Pnma", "property": "Seebeck coefficient against doping and temperature", "of": {"carriers": "electrons"}, "method": {"name": "Boltzmann equation at a constant relaxation time, on HSE06's bands with spin–orbit coupling, as our own script fitted them to its levels and r²SCAN's", "program": "The DFT code and BoltzTraP2 26.3.1", "known_error": "In our only tests with gaps over 1 eV in r²SCAN, on three oxides and TiCoSb, whose gaps reach 2.2 eV, it fell short of all 14 measured coefficients, typically by a third."}, "notes": ["BoltzTraP2 interpolated the bands from 110 k-points that symmetry leaves distinct, and misses further points near the edges by about 1 meV.", "Each mass is that of one parabolic band with as many electrons and the same conductivity or Seebeck coefficient.", "The values without an axis are for grains of all orientations side by side.", "While one sign of carrier conducts, the coefficient depends on how the relaxation time changes with energy, and not on its length. The second set of values has scattering in proportion to the density of states, which in doped crystals missed measurements by more, nearly always falling short, and sometimes had the wrong sign.", "The highest power factor is sought among the dopings of 10¹⁷ to 10²¹ per cm³ that give the coefficient the carriers' own sign, and leave the Fermi level within 0.5 eV of the gap.", "Doping only moves the Fermi level in the static crystal's bands, which is crude at 10²¹ per cm³. Phonon drag and polarons are left out, and whether the crystal can be so doped or so heated isn't calculated.", "The remaining notes are on the crystal's structure and ground state.", "The gap in r²SCAN is typically 20 to 30% too narrow, by our tests."], "caution": "Some of these results are doubtful; see the notes after them.", "values": {"net_doping_per_cm3": [1e+18, 1e+19, 1e+20, 1e+21], "seebeck_coefficient_microvolt_per_K": {"300 K": [-400, -210, -67, null], "600 K": [-490, -295, -122, null], "900 K": [-544, -347, -164, null]}, "seebeck_coefficient_with_scattering_by_density_of_states_microvolt_per_K": {"300 K": [-350, -166, -43, null], "600 K": [-441, -248, -85, null], "900 K": [-493, -297, -119, null]}, "seebeck_coefficient_by_axis_microvolt_per_K": {"a": {"300 K": [-400, -210, -67, null], "600 K": [-490, -295, -121, null], "900 K": [-544, -347, -164, null]}, "b": {"300 K": [-400, -210, -67, null], "600 K": [-491, -296, -123, null], "900 K": [-546, -349, -166, null]}, "c": {"300 K": [-398, -208, -67, null], "600 K": [-488, -293, -119, null], "900 K": [-540, -343, -159, null]}}, "conductivity_over_relaxation_time_1e18_per_ohm_m_s": {"300 K": [0.059, 0.59, 5.7, null], "600 K": [0.058, 0.57, 5.6, null], "900 K": [0.056, 0.56, 5.4, null]}, "conductivity_over_relaxation_time_by_axis_1e18_per_ohm_m_s": {"a": {"300 K": [0.052, 0.52, 5.0, null], "600 K": [0.051, 0.51, 4.9, null], "900 K": [0.05, 0.49, 4.8, null]}, "b": {"300 K": [0.08, 0.8, 7.8, null], "600 K": [0.079, 0.78, 7.7, null], "900 K": [0.077, 0.77, 7.5, null]}, "c": {"300 K": [0.045, 0.44, 4.2, null], "600 K": [0.043, 0.43, 4.1, null], "900 K": [0.041, 0.41, 3.9, null]}}, "fermi_level_above_the_conduction_band_bottom_eV": {"300 K": [-0.05, 0.02, 0.15, null], "600 K": [-0.16, -0.04, 0.14, null], "900 K": [-0.3, -0.11, 0.12, null]}, "conductivity_mass_in_electron_masses": {"300 K": [0.48, 0.48, 0.5, null], "600 K": [0.49, 0.49, 0.51, null], "900 K": [0.5, 0.51, 0.52, null]}, "seebeck_mass_in_electron_masses": {"300 K": [0.48, 0.48, 0.49, null], "600 K": [0.49, 0.49, 0.49, null], "900 K": [0.49, 0.49, 0.5, null]}, "highest_power_factor_over_relaxation_time_1e10_W_per_m_K2_s": {"300 K": 3.0, "600 K": 8.3, "900 K": 15}, "doping_at_that_power_factor_per_cm3": {"300 K": 3e+19, "600 K": 8e+19, "900 K": 2e+20}, "seebeck_coefficient_at_that_power_factor_microvolt_per_K": {"300 K": -130, "600 K": -136, "900 K": -135}, "gap_of_these_bands_eV": 4.96}, "structure": {"cell": {"a": 7.731, "b": 6.4, "c": 7.254}, "sites": [["Sn", "4c", 0.1264, 0.25, 0.248], ["P", "4c", 0.3732, 0.25, 0.6285], ["O", "4c", 0.0399, 0.25, 0.9872], ["O", "4c", 0.2111, 0.25, 0.5077], ["O", "8d", 0.1284, 0.5607, 0.2575], ["F", "4c", 0.3775, 0.25, 0.1536]], "relaxed_in": "r²SCAN", "starting_structure": "a calculated one from the Materials Project"}, "ground_state": {"method": "r²SCAN", "program": "dft", "energy_above_hull_meV_per_atom": 0, "magnetic_order": "none"}, "notes_on_the_results": {"notes": ["The bands are r²SCAN's, corrected by a fit to HSE06's own levels at 38 k-points. Near the edges the fit misses a point that is left out of it by about 2 meV, on average.", "The bands have a gap of 4.96 eV, against a gap of 3.79 eV in r²SCAN with spin–orbit coupling.", "Within 0.3 eV of their bottom, the conduction bands have minima at Γ (one valley).", "A null Seebeck coefficient at one doping is where the Fermi level would lie over 0.5 eV beyond the gap, which wasn't calculated."]}, "run_times": {"this_property": ["r²SCAN+SOC single point with band energies, 5 runs (28 atoms, 36 k-points): from 15 s (bands at 10 k-points) to 67 s (bands at 72 k-points) on 16 vCPUs, summing to 2.5 min.", "Gaussian-process model of a hybrid's correction to the bands, 3 runs: 1 to 2 s each on 4 vCPUs (AMD EPYC), summing to 5 s.", "HSE06+SOC single point with band energies, 5 runs (28 atoms, 3×3×3 k-mesh, bands at 6 k-points, light settings): 3.1 to 6.9 min each on 16 vCPUs (Intel Xeon), summing to 25 min.", "BoltzTraP2, band interpolation and Boltzmann transport (28 atoms, 14 bands, 110 irreducible k-points): 5 s on 4 vCPUs (AMD EPYC).", "BoltzTraP2, band interpolation and search for valleys (28 atoms, 14 bands, 110 irreducible k-points): 2 s on 4 vCPUs (AMD EPYC).", "Together these used 7.4 vCPU-hours."]}}